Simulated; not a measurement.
{"formula": "WMo2Se4S2", "space_group": "P3m1", "property": "spontaneous polarisation and its reversal", "method": {"name": "r²SCAN+rVV10, with a search for a non-polar structure from which the Berry phase could be followed, at 0 K", "program": "The DFT code, with our own scripts for that search", "known_error": "In our tests on eight crystals a second program repeated the reference's energy within about 4 meV per atom, but those references all had sound paths to their crystals, and lay less than 200 meV per atom above them."}, "notes": ["The reference was relaxed with its symmetry held, and is given with its own axes, origin and order of sites.", "References were sought only in the crystal's primitive cell. An antipolar order that needs a larger cell wasn't tried, and could lie far lower, even below the crystal.", "The values leave out spin–orbit coupling."], "caution": "Some of these results are doubtful; see the notes after them.", "values": {"spontaneous_polarisation_μC_per_cm2": null, "switching_barrier_upper_bound_meV_per_atom": null, "polar_well_depth_upper_bound_meV_per_atom": null, "ideal_switching_field_upper_bound_MV_per_cm": null, "reference_energy_above_the_crystal_meV_per_atom": 87.3, "reference_structure": {"space_group": "R-3m", "cell": {"a": 3.282, "c": 57.374}, "sites": [["W", "3a", 0, 0, 0], ["Mo", "6c", 0, 0, 0.2239], ["Se", "6c", 0, 0, 0.0804], ["Se", "6c", 0, 0, 0.1385], ["S", "6c", 0, 0, 0.307]]}}, "structure": {"cell": {"a": 3.255, "c": 19.965}, "sites": [["W", "1a", 0, 0, 0], ["Mo", "1a", 0, 0, 0.3498], ["Mo", "1b", "1/3", "2/3", 0.6801], ["Se", "1a", 0, 0, 0.5962], ["Se", "1a", 0, 0, 0.7639], ["Se", "1b", "1/3", "2/3", 0.2659], ["Se", "1b", "1/3", "2/3", 0.4337], ["S", "1b", "1/3", "2/3", 0.0769], ["S", "1b", "1/3", "2/3", 0.9231]], "relaxed_in": "r²SCAN+rVV10", "starting_structure": "a calculated one from the Alexandria database"}, "ground_state": {"method": "r²SCAN+rVV10", "program": "dft", "energy_above_hull_meV_per_atom": 21, "magnetic_order": "none"}, "notes_on_the_results": {"notes": ["No polarisation or barrier is given. The reference is a non-polar structure halfway to the reversed crystal, but it has no gap, or one under 0.15 eV, in r²SCAN+rVV10 (whose gaps are usually too narrow). Each atom is taken straight to a nearby place of its kind in the reversed copy, so routes on which a group turns far, and most on which layers slide, aren't tried.", "With no path to it, a reference this high says little of how firmly the crystal is polar, and no depth is given for the polar well.", "The remaining notes are on the crystal's structure and ground state.", "At its size, the gap in r²SCAN+rVV10 is typically 20 to 40% too narrow, by our tests, and can be under half the real one."]}, "run_times": {"this_property": ["r²SCAN+rVV10 relaxation, 3 runs (9 atoms): from 25 s (220 k-points, 7 steps) to 32 s (126 k-points, 13 steps) on 16 vCPUs (AMD EPYC), summing to 85 s."]}}